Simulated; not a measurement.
{"formula": "NiO", "space_group": "Fm-3m", "property": "relaxed structure and ground state", "method": {"name": "r²SCANh", "program": "dft", "in_general": "The crystal is relaxed with density functional theory in a plane-wave PAW code, using r²SCANh, a hybrid of r²SCAN with a tenth of exact exchange, with spin. DFT starts from a learned potential's guess (PET-MAD or PET-OMat) where that lies near the starting structure, and from the starting structure too where the guess goes far. A few collinear magnetic orders are tried wherever a moment survives, and the relaxation keeps the starting symmetry unless such an order lowers it. All this is at 0 K, for perfectly ordered crystals, without zero-point energy, spin–orbit coupling, a Hubbard U or long-range dispersion forces. Here r²SCAN relaxes each crystal first and searches its magnetic orders. r²SCANh then relaxes it again on a coarser k-mesh, and its energy is corrected to the usual mesh by the change that r²SCAN shows between the two. That leaves an error of about 2 meV per atom in an insulator, and up to 20 in a metal. Where both functionals give a crystal no moments and a gap of over 0.15 eV, and r²SCAN shows that the coarser mesh displaces its structure, that is corrected in the same way.", "caveats": ["Elemental Ni's magnetic order and energy are in doubt, since its d orbitals have several states. In our tests in HSE06, a ferromagnet of lower symmetry lay 0.05 eV per atom below the cubic one that was compared."]}, "notes": ["Elemental Ni's magnetic order and energy are in doubt, since its d orbitals have several states. In our tests in HSE06, a ferromagnet of lower symmetry lay 0.05 eV per atom below the cubic one that was compared."], "values": {"volume_Å3_per_atom": 9.01, "density_g_per_cm3": 6.88, "formation_energy_eV_per_atom": -1.483, "band_gap_eV": 4.02, "least_direct_gap_eV": 4.39, "magnetic_order": "antiferromagnetic", "net_spin_moment_μB_per_formula_unit": 0.0, "largest_atomic_spin_moment_μB": 1.65}, "structure": {"cell": {"a": 4.162}, "sites": [["Ni", "4a", 0, 0, 0], ["O", "4b", 0.5, 0.5, 0.5]], "relaxed_in": "r²SCANh", "starting_structure": "a measured one from the Crystallography Open Database", "before_relaxation": {"space_group": "Fm-3m", "cell": {"a": 4.177}, "sites": [["Ni", "4a", 0, 0, 0], ["O", "4b", 0.5, 0.5, 0.5]]}}, "measured": ["Measured at an unlisted temperature: a = 4.177 Å (Malingowski et al., Inorganic Chemistry, 2012; COD 4329325). The relaxed volume is 1.1% smaller."], "notes_on_the_results": {"notes": ["Relaxed NiO: space group Fm-3m, 2 atoms in the primitive cell, 9.01 Å³ per atom, 6.88 g/cm³", "Neighbours: Ni has 6 O at 2.08 Å [NiO₆ octahedron]. O has 6 Ni at 2.08 Å. The shortest Ni–Ni distance is 2.94 Å.", "Formation energy: −1.483 eV per atom, from ferromagnetic fcc Ni (space group Fm-3m) and O₂ molecules.", "Magnetism: antiferromagnetic, with no net moment. Spins are opposed in half of the Ni–Ni pairs at 2.94 Å and in all at 4.16 Å. The spins form alternating (111) layers, 2.4 Å apart. The pairs that O bridges at over 140° are Ni–O–Ni at 4.16 Å (180°), all opposed. The moments within atomic spheres, whose radii are about 0.4 of each atom's shortest bond and so grow with it, are Ni ±1.65 μB. r²SCAN searched the magnetic orders from seven collinear starts, and its best with opposed spins was then relaxed in r²SCANh, as were parallel spins. In r²SCANh it lies 122 meV per Ni below them. In r²SCAN itself, the best order with opposed spins lies 168 meV per Ni below parallel spins.", "This order strains the crystal by up to 0.2%, which is averaged out in the structure above.", "r²SCAN had relaxed the crystal to 9.02 Å³ per atom.", "Band gap (r²SCANh): 4.02 eV, indirect. The least direct gap is 4.39 eV. That is in the zone of the magnetic cell, which is twice as large as the crystal's primitive cell and folds its bands. On this structure r²SCAN's gap is 2.37 eV, and its least direct gap is 2.59 eV."]}, "run_times": {"this_calculation": ["r²SCAN single point, 17 runs: from 1 s (2 atoms, 9×9×9 k-mesh, light settings) to 18 s (2 atoms, 18×18×18 k-mesh, spin-polarised) on 4 vCPUs (Intel Xeon), summing to 88 s.", "r²SCAN relaxation, 2 runs (spin-polarised): 8 s (4 atoms, 256 k-points, 5 steps) and 14 s (2 atoms, 10×10×10 k-mesh, 4 steps) on 4 vCPUs (Intel Xeon).", "r²SCANh single point, 4 runs (spin-polarised): from 7 s (2 atoms, 8×8×8 k-mesh) to 16 s (4 atoms, 256 k-points) on 16 vCPUs (Intel Xeon), summing to 46 s.", "PBEsol+U single point, 2 runs (spin-polarised): 1 s (2 atoms, 5×5×5 k-mesh) and 4 s (4 atoms, 64 k-points) on 4 vCPUs (Intel Xeon).", "r²SCANh relaxation, 2 runs (spin-polarised, 4 steps): 51 s (4 atoms, 256 k-points) and 77 s (2 atoms, 8×8×8 k-mesh) on 16 vCPUs (Intel Xeon).", "r²SCAN single point with band energies, 3 runs (4 atoms, 1,323 k-points, spin-polarised): from 11 s (bands at 37 k-points) to 16 s (bands at 11 k-points) on 4 vCPUs (Intel Xeon), summing to 40 s.", "r²SCANh single point with band energies (4 atoms, 196 k-points, bands at 5 k-points, spin-polarised): 20 s on 16 vCPUs (Intel Xeon).", "Together these used 62 vCPU-minutes."]}}